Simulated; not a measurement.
{"formula": "CaSb2Te4", "space_group": "R-3m", "property": "lattice thermal conductivity", "of": {"temperature_K": 600}, "method": {"name": "the phonons' Boltzmann equation with three-phonon, four-phonon and isotope scattering, and wave-like tunnelling between branches, on forces from r²SCAN+rVV10", "program": "The DFT code, phono3py 4.13 and FourPhonon 1.3, with our own scripts for the force constants", "known_error": "In our tests near 300 K, some in PBEsol, crystals that were too anharmonic for this method or had imaginary modes came out at 0.3 to 4 times the measured value."}, "notes": ["The crystal is taken as perfectly ordered, and any mixing of its elements on one kind of site, as in a solid solution, would usually lower the conductivity, and greatly if their masses differ widely.", "An element's sites are numbered in the order in which the structure lists them.", "Wavevectors q are in the reciprocal axes of the conventional cell.", "The values leave out spin–orbit coupling.", "The remaining notes are on the crystal's structure and ground state.", "The ground state's two gaps alone don't show whether spin–orbit coupling has inverted the bands.", "Without spin–orbit coupling, a narrow gap in r²SCAN+rVV10 of a compound of Sb, Te, Hg or Tl can be too wide as well as too narrow.", "With spin–orbit coupling a gap in r²SCAN+rVV10 is usually too narrow, unless the bands are inverted, so it needn't be nearer the real one than the gap without."], "caution": "Some of these results are doubtful; see the notes after them.", "structure": {"cell": {"a": 4.341, "c": 42.361}, "sites": [["Ca", "3a", 0, 0, 0], ["Sb", "6c", 0, 0, 0.4254], ["Te", "6c", 0, 0, 0.1309], ["Te", "6c", 0, 0, 0.2885]], "relaxed_in": "r²SCAN+rVV10", "starting_structure": "a calculated one, made by putting other elements into a structure from the Materials Project or the Crystallography Open Database and relaxing it with the learned potential PET-OMat"}, "values": {"conductivity_W_per_m_K": null}, "ground_state": {"method": "r²SCAN+rVV10", "program": "dft", "energy_above_hull_meV_per_atom": 39, "magnetic_order": "none"}, "notes_on_the_results": {"notes": ["The conductivity isn't settled, since in displacements as large as thermal motion's at 600 K the cubic forces are 30.6% of the harmonic ones, and we trust force constants of the lattice at rest only up to 30%. Its phonons' widths are on average 4.7% of their frequencies. The fitted force constants give no imaginary phonon.", "The solution itself came to 1.06 W/(m K), as a mean over directions. That and the figures below may be far off, and count as no values. In our tests, crystals that were too anharmonic mostly came out at 0.4 to 0.9 times their measured conductivities, but CuI at 4 times. The force constants were fitted to the forces in 114 randomly displaced supercells, with Born charges found by perturbation theory with r²SCAN.", "By direction, the solution came to 1.34 W/(m K) in the plane of a and b, and 0.50 along c. The lowest isn't settled, since much of it is tunnelling between modes, which this method overestimates across weakly bound layers or chains.", "The heat capacity is 1.25 MJ/(m³ K). In displacements as large as classical thermal motion's, the cubic forces are 31% of the harmonic ones. The strongest bonds set that figure, which says little of a loosely held atom. Over all the modes, most of which carry little heat, the phonons' widths are on average 4.7% of their frequencies, and would be 2.9% without four-phonon scattering. Four-phonon collisions make 16% of the scattering of those that carry the heat.", "Half of the heat is carried by phonons below 37 cm⁻¹, and nine tenths below 87, in a spectrum that reaches 226. Half is carried by free paths of over 9.9 nm, in modes that hold 2.4% of the heat capacity. Half is carried by phonons that are faster than 1.5 km/s, and half by those that live longer than 6.6 ps. These medians follow whichever modes still carry the heat, so more scattering can raise them.", "By frequency, in steps of 20 cm⁻¹ from zero, the shares of the heat are 22, 32, 25, 9, 3 and 4%, with 4% above 120. By branch, counted from the lowest at each wavevector, the first 6 carry 25, 21, 19, 7, 7 and 5%, and the other 15 together 15%.", "These are the 8 modes with the largest shares of the heat on this mesh of 1,521 wavevectors, each with its number of equivalent wavevectors, its frequency, speed and lifetime, and their joint share: branch 3 at q = (0, 1/13, 1/3), ×6, 23 cm⁻¹, 3.1 km/s, 20 ps, 2.9%; branch 3 at q = (1/13, 0, 0), ×6, 24 cm⁻¹, 3.3 km/s, 13 ps, 2.5%; branch 3 at q = (0, 0, 1/3), ×2, 7 cm⁻¹, 2.6 km/s, 190 ps, 2.3%; branch 2 at q = (1/13, 0, 1/3), ×6, 13 cm⁻¹, 1.9 km/s, 40 ps, 2.3%; branch 1 at q = (1/13, 0, 0), ×6, 13 cm⁻¹, 2.1 km/s, 24 ps, 2.0%; branch 2 at q = (1/13, 0, 0), ×6, 15 cm⁻¹, 2.2 km/s, 22 ps, 1.8%; branch 2 at q = (1/13, 0, 2/3), ×6, 13 cm⁻¹, 1.6 km/s, 62 ps, 1.8%; branch 1 at q = (1/13, 0, 1/3), ×6, 11 cm⁻¹, 1.7 km/s, 39 ps, 1.7%. The modes nearest Γ also stand for the longer waves that the mesh misses, so their shares, and those of the lowest frequencies, depend on the mesh. The four-phonon rates are sampled at random, so the lifetime and share of a mode that is scattered mostly that way can be far off.", "It would be 22% higher without four-phonon scattering, the same with one isotope of each element, and 1% lower by relaxation times, which treat every collision as resisting the flow. Tunnelling between modes gives 16% of it, or 0.17 W/(m K), which is left out of the shares of the heat above. Our own correction for the longest sound waves, which phono3py's mesh samples poorly, gives 5% of the conductivity. In grains of 100 nm, whose walls scatter every phonon, it is 0.90 W/(m K), or 85% as much. That includes 0.16 W/(m K) of tunnelling, which was calculated again with the walls' scattering added to the modes' widths. Of the heat in those grains, tunnelling aside, half is carried below 42 cm⁻¹ and nine tenths below 99, and the lowest three branches carry 59%. Tunnelling isn't calculated again for the mean values without four-phonon scattering and with one isotope of each element, but is held at 0.17 W/(m K).", "By the fitted force constants, the lowest optical mode at Γ is 32 cm⁻¹, moving the atoms mostly perpendicular to c, with 55% of its kinetic energy on Sb and 45% on Te (35% on Te1); and the lowest mode of the waves that double the cell, at q = (0, 0, 3/2), is 17 cm⁻¹, moving the atoms mostly perpendicular to c, with 58% of its kinetic energy on Te (30% on Te2 and 29% on Te1) and 37% on Sb. Under 40 cm⁻¹ the fit can be off by tens of cm⁻¹, and can hide a weak instability. A mode can be low because its atoms are heavy, so these shares needn't show which atom is held most loosely.", "At 600 K its phonons are strongly damped. Heat then also shifts their frequencies, which is left out, and can change the value by a third or more.", "A separate calculation of its harmonic spectrum, by frozen waves, found no imaginary mode at its own wavevectors."]}, "run_times": {"this_property": ["Drawing of randomly displaced supercells: 1 s on 4 vCPUs (Intel Xeon).", "r²SCAN+rVV10 single point, 94 runs: from 13 s (28 atoms, 2×2×2 k-mesh) to 3.8 min (35 atoms, 12 k-points) on 4 vCPUs, summing to 60 min.", "r²SCAN+rVV10 single point, 24 runs: from 6 s (21 atoms, 16 k-points) to 20 s (35 atoms, 24 k-points) on 16 vCPUs (AMD EPYC), summing to 4.2 min.", "r²SCAN DFPT permittivity and Born charges with their ground state (7 atoms, 196 k-points, further k-points of its own for the field's response): 29 s on 16 vCPUs (AMD EPYC).", "phono3py and FourPhonon, phonon Boltzmann transport with three-phonon scattering and randomly sampled four-phonon processes, after a fit of force constants to given forces (7 atoms, 1,521 three-phonon q-points): 3.9 min on 16 vCPUs (AMD EPYC).", "Together these used 6.3 vCPU-hours."]}}